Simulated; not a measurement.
{"property": "capture of carriers at a defect's level", "host": "wurtzite ZnO", "formula": "ZnO", "space_group": "P6_3mc", "defect": "Al on a site of Zn next to Sn on a site of Zn", "symbol": "Al_Zn–Sn_Zn", "level": "(+3/+2)", "method": "Every value is calculated by DFT, and not measured, in our plane-wave PAW DFT code. Each is under its method's name: the screened hybrid HSE06; DD-r²SCAN, which is r²SCAN with a share of 1/ε∞ = 0.229 of unscreened exact exchange; the middle-range hybrid HISS; or plain r²SCAN, whose gap is too narrow. The cell has 140 sites, on r²SCAN's lattice, with one mean-value k-point and smooth cutoffs centred on 510 eV (HSE06 and HISS) and 540 eV (DD-r²SCAN and r²SCAN). Each charge's start came from a search of many sites, shapes and spins in r²SCAN and HSE06, on an earlier build. HSE06 relaxed those starts. To find two states that a downhill path joins, one charge's structure is then given the other charge and relaxed. Each method relaxed both states at those spins, and followed each along the line through the minima, with closed shells kept unpolarised. Lower electronic states were searched for at both minima's structures, and not at the other points. The points take a looser SCF tolerance than the default, which moved a test's energy by under 0.2 meV. Where the carrier leaves its orbital on the defect, the difference of the two curves is extended as a straight line. Levels have Kumagai and Oba's correction (Phys. Rev. B 89, 195205), and count from that method's own band edges. The ions beyond the cell are added, as a second vibration that a point charge displaces, to the relaxation energies, Huang–Rhys factors, light, barriers and cross-sections. Cross-sections follow Alkauskas, Yan and Van de Walle (Phys. Rev. B 90, 075202), on each method's anharmonic curves. All take HSE06's electron–phonon coupling with the bands within 26 meV of the edge, uncorrected for the cell's charge, and a point charge's Sommerfeld factor at HSE06's harmonic mean mass. That analysis is by our own code. There is no spin–orbit coupling, dispersion term, vibrational entropy or narrowing of the gap by vibrations.", "lab_check": {"result": "This kind missed most of the marks that were set before it was compared with measurements. Only its levels passed. The figures are HSE06's, mostly for Si, Ge and GaN, and no gate oxide or silicon nitride was checked.", "levels": "Passed in HSE06 and DD-r²SCAN, and missed in the other two. 55 of 57 were found, and missed by 0.13 eV on average (10% of the gap), and by up to 0.67. DD-r²SCAN's missed by 0.13, HISS's by 0.18 and r²SCAN's by 0.28. Differences within a host missed by 0.14 eV, which is 90% of their mean size, though those over 0.2 eV had the right sign in 93% of pairs. The only three in oxides (Ga₂O₃ and ZnO) were all about 0.4 eV too shallow (34 to 71% of their depth). HSE06's gaps of GaN and AlN are 8% too narrow, and the other hybrids' 5 to 16% too wide. Oxides' gaps may be further off.", "relaxation_energies": "Missed. 20 were too large by 0.17 eV on average (53% of the measured mean), as an offset and not a factor, and the other hybrids' were larger still. In GaN about 0.07 eV of that comes from how the measured ones are defined. Changes within a host were good to 28%, and those over 0.1 eV had the right sign in 96% of pairs. Ten phonon energies were 37% too low, largely as they leave out the ions beyond the cell.", "light": "Missed. All 16 energies were too low, by 0.45 eV on average (17%; DD-r²SCAN's missed by 12% and HISS's by 11%) and by up to 1.3 in ZnO, though changes over 0.2 eV within a host all had the right sign. Ten widths in GaN were within 11% on average, but their order was unreliable.", "cross_sections": "Missed badly. 30 of 44 got a value. The 16 that release under three times their relaxation energy were off by a median factor of 10, and by up to 10⁵. The other 14 were off by a median factor of about 6,000, and by up to 10¹⁰ or more, nearly all too low, as were all 7 at attractive centres.", "barriers": "Missed. The cross-sections' own had a value for only 11, which missed by 0.02 eV on average, or as much as their size. Of the 16 classical barriers on the curves, 8 were under 0.1 eV, and the rest were 0.12 to 2.3 eV. So a high barrier or a small cross-section here doesn't show that the real capture is slow."}, "known_error": "A random sample, of 69 levels of 25 defects, was repeated in HSE06 in a cell about twice as large, at one k-point. In gaps over 2 eV the levels moved by 0.3% of the gap on average, the relaxation energies by 1.5% of their mean and the barriers by 5% of theirs. In narrower gaps those were 1.3%, 7% and 27%, the last mostly in a few cases. Cross-sections typically moved under twofold, but at worst by over 10⁵ (in Ge). By the later, fuller set of those repeats, about one in nine distances between the minima, and one in seven Huang–Rhys factors, moved by 10% or more. Searching 26 crossings in all coordinates changed their barriers by about 20% of their mean, and lowered 5 by over 0.1 eV. In a small cell, VASP's HSE06 repeated 172 sums of the two relaxation energies to 0.3% of their mean in the wider gaps, and to 0.5% in the narrower. In one more it ended in another electronic state, and was 55% higher. A barrier that rests on an extended curve is rough. Searching 61 defects again, with three times the random moves, found a lower state at 7 of their 183 stable charges (4%).", "definitions": "Q is the mass-weighted distance along the straight line from the higher charge's minimum (x = 0) to the lower's (x = 1). A charge's relaxation energy is its energy at the other's structure above its own minimum. Its phonon energy is from the cell's curvature along Q about that minimum, and its Huang–Rhys factor counts the phonons in its relaxation. A barrier on the curves is the least classical energy at which the two states meet, with the carrier at its band's edge. Tunnelling or a crossing off the line can make a real activation energy far lower, and a repulsive centre's field adds to it. Marcus's is (released − λ)²/4λ, for the mean relaxation energy λ, where the two are within twofold. A capture is inverted if it releases more than the final charge's relaxation energy. Light's energies are vertical ones, between the level and that band's edge. They're given where they lie in the gap and both charges keep the carrier on the defect, and don't show that it glows. A width is at half height, for a Gaussian. It takes one vibration along the line for all those in the cell, and so is narrower than they would give wherever soft and stiff ones both take part. A cross-section is for direct capture by many phonons alone, into one final structure, and is the coefficient over √(3kT/m), with the density-of-states mass. It leaves out capture through excited or hydrogen-like states, other vibrations, Auger capture and light, so a real one can be far larger. The carrier is taken to be in its band, though many oxides trap holes by themselves. A host's atom between the sites, with an empty site beside it, has sometimes just swung aside by about 1 Å, with its bonds whole. A small v is a vacancy.", "notes_with_values_in_HSE06_unless_they_name_another_method": ["Some of these results are doubtful; see the notes after them."], "band_gap_eV": {"HSE06": 2.54, "DD-r²SCAN": 3.35, "HISS": 3.46, "r²SCAN": 1.26}, "level_above_valence_band_eV": {"HSE06": 1.88, "DD-r²SCAN": 2.39, "HISS": 2.6, "r²SCAN": 0.89}, "distance_between_the_minima_u½Å": {"HSE06": 1.85, "DD-r²SCAN": 2.31, "HISS": 2.34, "r²SCAN": 1.34}, "longest_move_of_an_atom_Å": {"HSE06": 0.14, "DD-r²SCAN": 0.17, "HISS": 0.19, "r²SCAN": 0.09}, "part_of_each_relaxation_energy_from_ions_beyond_the_cell_eV": 0.21, "states": [{"charge": 3, "net_spin_μB": 0, "structure_in_HSE06": "One Sn lies on a 4-fold site of Zn, with 4 O at 1.95 to 1.99 Å. One Al lies on a 4-fold site of Zn, with 4 O at 1.76 to 1.84 Å. Those two atoms are 3.28 Å apart.", "relaxation_energy_eV": {"HSE06": 0.78, "DD-r²SCAN": 0.96, "HISS": 1.09, "r²SCAN": 0.49}, "phonon_energy_meV": {"HSE06": 39, "DD-r²SCAN": 36, "HISS": 38, "r²SCAN": 38}, "Huang_Rhys_factor": {"HSE06": 18.0, "DD-r²SCAN": 24.0, "HISS": 26.0, "r²SCAN": 11.0}}, {"charge": 2, "net_spin_μB": 1, "structure_in_HSE06": "One Sn lies on a 4-fold site of Zn, with 4 O at 2.02 to 2.11 Å. One Al lies on a 4-fold site of Zn, with 4 O at 1.77 to 1.81 Å. Those two atoms are 3.32 Å apart.", "relaxation_is_a_rough_one_from_an_extended_curve_in": "HSE06, DD-r²SCAN, HISS and r²SCAN", "relaxation_energy_eV": {"HSE06": 0.52, "DD-r²SCAN": 0.62, "HISS": 0.73, "r²SCAN": 0.36}, "phonon_energy_meV": {"HSE06": 27, "DD-r²SCAN": 26, "HISS": 29, "r²SCAN": 22}, "Huang_Rhys_factor": {"HSE06": 15.0, "DD-r²SCAN": 19.0, "HISS": 21.0, "r²SCAN": 9.6}}], "electron_capture": {"reaction": "Al_Zn–Sn_Zn(+3) + e⁻ → Al_Zn–Sn_Zn(+2)", "centre": "attractive", "energy_released_eV": {"HSE06": 0.66, "DD-r²SCAN": 0.96, "HISS": 0.86, "r²SCAN": 0.37}, "barrier_rests_on_an_extended_curve_in": "HSE06, DD-r²SCAN, HISS and r²SCAN", "barrier_on_the_curves_eV": {"HSE06": 0.01, "DD-r²SCAN": 0.05, "HISS": 0.01, "r²SCAN": 0.0}, "Marcus's_barrier_eV": {"HSE06": 0.0, "DD-r²SCAN": 0.01, "HISS": 0.0, "r²SCAN": 0.0}, "absorbed_light_that_frees_the_carrier_eV": {"HSE06": 1.44, "DD-r²SCAN": 1.93, "HISS": 1.95, "r²SCAN": 0.86}, "no_cross_section": "No usable electron–phonon coupling was obtained."}, "hole_capture": {"reaction": "Al_Zn–Sn_Zn(+2) + h⁺ → Al_Zn–Sn_Zn(+3)", "centre": "repulsive", "energy_released_eV": {"HSE06": 1.88, "DD-r²SCAN": 2.39, "HISS": 2.6, "r²SCAN": 0.89}, "barrier_on_the_curves_eV": {"r²SCAN": 0.04}, "Marcus's_barrier_eV": {"HSE06": 0.58, "DD-r²SCAN": 0.8, "HISS": 0.79, "r²SCAN": 0.13}, "emitted_light_eV": {"HSE06": 1.1, "DD-r²SCAN": 1.42, "HISS": 1.51, "r²SCAN": 0.39}, "its_width_at_0_K_eV": {"HSE06": 0.48, "DD-r²SCAN": 0.51, "HISS": 0.54}, "doubts_on_the_cross_section": "A point charge overstates the repulsion of so heavy or weakly screened a carrier.", "direct_multiphonon_cross_section_at_300_K_cm²": {"HSE06": "under 1e-24", "DD-r²SCAN": "under 1e-24", "HISS": "under 1e-24", "r²SCAN": 4.7e-23}, "in_HSE06": {"coupling_eV_per_u½Å": 0.0047, "coupling_taken_at": "Al_Zn–Sn_Zn(+2)", "Sommerfeld_factor_at_300_K": 7.1e-06}}, "agreement_between_methods": {"the_level_lies": {"in the gap's upper half": "HSE06, DD-r²SCAN, HISS and r²SCAN"}, "the_lower_barrier_on_the_curves_is": {"the electron's": "HSE06, DD-r²SCAN and HISS", "neither, within 0.05 eV or both too high": "r²SCAN"}, "the_electron's_capture_is": {"inverted": "HSE06, DD-r²SCAN, HISS and r²SCAN"}, "the_hole's_capture_is": {"inverted": "HSE06, DD-r²SCAN, HISS and r²SCAN"}, "range_of_λ_among_the_hybrids_as_percent_of_its_mean": 33}, "atoms_in_HSE06": {"orbital_that_takes_the_carrier": "By Löwdin's projections at x = 0.5 and one k-point, which can make like atoms differ, it has 22% on Sn1 (mostly s), 6% on O5 (mostly p) and 6% on O4 (mostly p), and 17% on the half of the atoms that is furthest from the defect.", "bonds_and_near_distances_that_change_most_Å_from_+3_to_+2": ["O4–Sn1 1.992 → 2.113", "Zn1–O4 2.231 → 2.123", "Zn3–O4 2.202 → 2.113", "O5–Sn1 1.946 → 2.033", "Zn2–O5 2.106 → 2.024", "O6–Sn1 1.951 → 2.020"], "columns": "atom | place at x = 0, in Å from the defect's middle | move to x = 1, in Å | moments at x = 0 and 1, in μB | Bader charges likewise", "nearest_atoms": ["Sn1 | -1.64 0.00 -0.04 | -0.01 -0.08 0.02 | 0.00 0.25 | 2.43 2.05", "Al1 | 1.64 0.00 0.04 | 0.03 -0.01 -0.01 | 0.00 0.01 | 2.56 2.55", "O1 | 3.05 -0.88 -0.54 | 0.05 0.01 0.00 | 0.00 0.01 | -1.48 -1.48", "O2 | 1.57 1.68 -0.55 | 0.02 0.00 0.00 | 0.00 0.00 | -1.48 -1.48", "O3 | 1.58 -0.02 1.82 | 0.02 0.00 0.00 | 0.00 0.00 | -1.47 -1.47", "O4 | 0.10 -0.83 -0.53 | 0.12 -0.05 -0.05 | 0.00 0.11 | -1.43 -1.46", "O5 | -3.24 -0.96 -0.61 | -0.13 -0.02 -0.03 | 0.00 0.12 | -1.28 -1.29", "O6 | -1.64 1.86 -0.61 | -0.01 -0.01 0.01 | 0.00 0.06 | -1.28 -1.30", "O7 | -1.63 -0.01 1.93 | -0.01 0.02 0.09 | 0.00 0.08 | -1.29 -1.30", "Zn1 | 0.02 -0.98 -2.76 | 0.00 0.01 0.06 | 0.00 0.01 | 1.31 1.30", "Zn2 | -4.99 0.00 0.05 | 0.00 0.00 0.00 | 0.00 0.01 | 1.31 1.30", "Zn3 | 0.01 -2.96 0.05 | 0.00 0.06 -0.01 | 0.00 0.02 | 1.31 1.30"]}, "curves_in_HSE06": {"columns": "x | Q in u½Å | the cell's energy in eV above its own minimum, of Al_Zn–Sn_Zn(+3) | of Al_Zn–Sn_Zn(+2). Brackets mark a point that the curve leaves out, as one charge's electrons are changing their state there or before it, and a dash one that wasn't obtained.", "points": ["-1.92 | -3.56 | 2.614 | (2.988)", "-1.43 | -2.66 | 1.413 | (1.791)", "-0.96 | -1.78 | 0.613 | (0.979)", "-0.48 | -0.89 | 0.149 | (0.472)", "0.00 | 0.00 | 0.000 | (0.203)", "0.25 | 0.46 | 0.038 | (0.121)", "0.50 | 0.93 | 0.149 | 0.060", "0.75 | 1.39 | 0.330 | 0.017", "1.00 | 1.85 | 0.575 | 0.000", "1.75 | 3.25 | 1.657 | 0.199", "2.28 | 4.22 | 2.666 | 0.617", "2.88 | 5.35 | 3.992 | 1.398", "3.54 | 6.57 | (5.456) | 2.583"]}, "host_crystal": {"primitive_cell_Å": ["3.2354 0.0000 0.0000", "-1.6177 2.8020 0.0000", "0.0000 0.0000 5.2115"], "supercell_matrix": [[2, 4, -1], [1, -3, -1], [-4, -3, -1]], "nearest_image_Å": 12.4, "means_over_directions_in_r²SCAN": {"optical_permittivity": 4.36, "static_permittivity": 9.08, "mean_longitudinal_optical_phonon_meV": 70}, "masses_of_one_band_and_valley_in_HSE06": {"electron": {"density_of_states": 0.25, "harmonic_mean": 0.25}, "hole": {"density_of_states": 1.7, "harmonic_mean": 0.7}}}, "notes_on_the_results": {"notes_with_values_in_HSE06_unless_they_name_another_method": ["This Al_Zn–Sn_Zn(+3) lies 0.22 eV above the lowest that was found at that charge, and so is metastable. The level between the two charges' lowest states is at 2.11 eV from the valence band's edge.", "Al_Zn–Sn_Zn(+2) is never the lowest charge (a negative U), by at least 0.09 eV: +3 and +1 are equal at 2.02 eV from the valence band's edge.", "In the search for starts this pair at +3 and +2 lay above its separated parts at every Fermi level, so there it isn't bound, and would last only while they can't move."]}, "run_times": ["HSE06 relaxation and search for lower electronic states in our DFT code, 4 runs (140 atoms): 19 to 25 s each on one H100.", "HSE06 in our DFT code: both charges' relaxations, the points of both curves, and the searches for lower electronic states (140 atoms): 151 s on one H100.", "HSE06 relaxation of the perfect supercell, and band edges in the primitive cell, in our DFT code (140 atoms): 13 s on one H200.", "HSE06 electron–phonon couplings with the band edges in our DFT code (140 atoms): 68 s on one H100.", "DD-r²SCAN in our DFT code: both charges' relaxations, the points of both curves, and the searches for lower electronic states (140 atoms): 197 s on one H100.", "DD-r²SCAN relaxation of the perfect supercell, and band edges in the primitive cell, in our DFT code (140 atoms): 17 s on one H200.", "HISS in our DFT code: both charges' relaxations, the points of both curves, and the searches for lower electronic states (140 atoms): 224 s on one H100.", "HISS relaxation of the perfect supercell, and band edges in the primitive cell, in our DFT code (140 atoms): 26 s on one H200.", "r²SCAN in our DFT code: both charges' relaxations, the points of both curves, and the searches for lower electronic states (140 atoms): 799 s on 32 vCPUs (AMD EPYC 9755).", "r²SCAN relaxation of the perfect supercell, and band edges in the primitive cell, in our DFT code (140 atoms): 12 s on 32 vCPUs (AMD EPYC)."]}